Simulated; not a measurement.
{"material": "ScCu₂Ga on O-terminated diamond(111)", "family": "contacts to diamond", "design": {"semiconductor": "diamond", "face": "(111)", "contact": "ScCu2Ga", "termination": "O"}, "name": "ScCu₂Ga on O-terminated diamond(111)", "semiconductor": "diamond", "semiconductor_face": "(111)", "contact": "ScCu2Ga", "contact_structure": "relaxed from COD 1524876", "contact_space_group": "Fm-3m", "spin": "none, so any magnetic order is left out", "terminating_element": "O", "segregated_element": null, "method": "Periodic cells of alternating semiconductor and contact, each with two interfaces and its own orientation of the contact, which takes the strain. The learned potential PET-MAD chose each cell's endings and arrangement. Our DFT code then relaxed all but the semiconductor's middle in r²SCAN (PAW, 480 eV). A barrier joins r²SCAN's Fermi level to the bulk's HSE06 band edges through the electrostatic potential in that middle, with spin–orbit coupling in the valence edge. It and the interface energy are means of the cell's two interfaces. The interface energy is against the bulk semiconductor and the strained contact, whose strain energy is the learned potential's, at the chemical potentials given, which are in the middle of any range that is left free, and against the pure element for any added atoms. That with no reservoir has each cell at the potentials that favour it least, of those that the two crystals allow. A relaxation has settled once its forces are under 0.12 eV/Å and the next step promises under 0.03 eV, or once they are under 0.35 eV/Å and two steps have gained under 0.03 eV.", "check_against_measurements": {"summary": "This method failed its comparison with measurements on such contacts. Against published hole barriers of 38 contacts on bare or terminated diamond, it was 0.62 eV off (root mean square), and 0.31 eV too high on average. The difference between two contacts or terminations was 0.66 eV off, which ties with the 0.67 eV of predicting none. Compounds and interface energies are unchecked. That comparison came before terminated faces were made to keep their order, and a rerun of most of those cases was no better. The calculated gap is 5.30 eV, against a measured 5.47 (as quoted by Baumann and Nemanich, Journal of Applied Physics 83, 2072, 1998). So these values are this method's, and aren't known to be a real contact's.", "properties": {}}, "notes": ["with one cell, the barrier is that of the arrangement found, and another search could give a different one", "the interface energy includes the added atoms' binding, against their own gas or crystal, so it can be negative", "every interface is clean and at 0 K; the search lets the outer 3 to 4 Å of each crystal mix, which for a reactive metal can take up most or all of the contact, as that may be only 11 Å thick", "the search is short and can miss the lowest arrangement, and the barriers have no image lowering or band bending", "the k-mesh is shifted to leave out the zone's centre, so states at a band's very edge aren't sampled; a negative barrier means that the Fermi level lies in the band, and its size is rough", "VASP supplied the band edges' small steps from the k-mesh to the true extrema, and the spin–orbit shift", "each face has one terminating atom for each of its outer atoms, and the search favoured arrangements that keep that layer on it under the contact"], "electron_barrier_eV": 4.28, "hole_barrier_eV": 1.02, "hse06_band_gap_eV": 5.3, "interface_energy_J_per_m2": -5.21, "interface_energy_with_no_reservoir_J_per_m2": -4.68, "values_are": "means over the cells", "cells_without_a_result": 0, "barrier_standard_error_eV": 0.52, "barrier_standard_error_is": "from the 0.52 eV by which such a contact's cells usually scatter", "chemical_potentials_against_the_elements_eV": {"C": 0.0, "Sc": -0.55, "Cu": -0.27, "Ga": -0.55}, "cells": [{"contact_face": "(111)", "contact_strains_percent": [0.6, 0.6], "area_angstrom2": 32.9, "formula": "C132Cu16Ga8O12Sc10", "electron_barrier_eV": 4.28, "hole_barrier_eV": 1.02, "interface_energy_J_per_m2": -5.21, "k_mesh": [6, 4, 1], "largest_force_eV_per_angstrom": 0.323, "relaxation_settled": true, "thickest_mixed_layer_angstrom": 0.0, "contact_atoms": 34, "contact_atoms_over_3.6_angstrom_from_the_semiconductors": 30, "structure_from_the_learned_potential": {"lattice_angstrom": [[0.0, 4.361, 0.0], [-7.553, 0.0, 0.0], [-0.012, -1.474, 41.957]], "species": ["Cu", "Cu", "Ga", "Ga", "Cu", "Cu", "Sc", "Sc", "O", "O", "O", "O", "O", "O", "C", "C", "C", "C", "C", "C", "C", "C", "C", "C", "C", "C", "C", "C", "C", "C", "C", "C", "C", "C", "C", "C", "C", "C", "C", "C", "C", "C", "C", "C", "C", "C", "C", "C", "C", "C", "C", "C", "C", "C", "C", "C", "C", "C", "C", "C", "C", "C", "C", "C", "C", "C", "C", "C", "C", "C", "C", "C", "C", "C", "C", "C", "C", "C", "C", "C", "C", "C", "C", "C", "C", "C", "C", "C", "C", "C", "C", "C", "C", "C", "C", "C", "C", "C", "C", "C", "C", "C", "C", "C", "C", "C", "C", "C", "C", "C", "C", "C", "C", "C", "C", "C", "C", "C", "C", "C", "C", "C", "C", "C", "C", "C", "C", "C", "C", "C", "C", "C", "C", "C", "C", "C", "C", "C", "C", "C", "C", "C", "C", "C", "C", "C", "O", "O", "O", "O", "O", "O", "Sc", "Sc", "Cu", "Cu", "Ga", "Ga", "Cu", "Cu", "Sc", "Sc", "Cu", "Cu", "Ga", "Ga", "Cu", "Cu", "Sc", "Sc", "Cu", "Cu", "Ga", "Ga", "Cu", "Cu", "Sc", "Sc"], "cartesian_positions_angstrom": [[-6.295, 3.644, -15.86], [-2.518, 1.463, -15.86], [-1.259, 3.644, -15.673], [-5.036, 1.464, -15.673], [-3.778, 3.644, -14.939], [-7.555, 1.464, -14.939], [-2.517, 1.453, -13.064], [-6.293, 3.636, -13.064], [-0.018, 0.014, -11.904], [-2.513, 4.338, -11.902], [-1.234, 2.195, -11.906], [-5.014, 0.02, -11.902], [-3.796, 2.188, -11.903], [-6.29, 2.158, -11.903], [-0.005, 0.008, -10.543], [-2.514, 4.354, -10.542], [-5.022, 0.006, -10.541], [-1.246, 2.185, -10.545], [-3.779, 2.186, -10.542], [-6.291, 2.173, -10.543], [-6.292, 0.729, -10.007], [-3.772, 0.728, -10.007], [-5.031, 2.908, -10.008], [-1.256, 0.729, -10.008], [-7.55, 2.909, -10.009], [-2.513, 2.909, -10.01], [-5.035, 2.908, -8.479], [-6.294, 0.729, -8.476], [-3.776, 0.726, -8.478], [-1.257, 0.73, -8.48], [-7.548, 2.91, -8.48], [-2.512, 2.906, -8.48], [-7.553, 1.458, -7.959], [-2.516, 1.452, -7.958], [-1.254, 3.636, -7.962], [-6.291, 3.636, -7.96], [-3.774, 3.632, -7.96], [-5.034, 1.455, -7.958], [-2.516, 1.453, -6.419], [-7.552, 1.456, -6.421], [-1.258, 3.634, -6.423], [-6.295, 3.634, -6.423], [-5.035, 1.453, -6.42], [-3.776, 3.632, -6.421], [-3.775, 2.179, -5.905], [0.0, 0.002, -5.909], [-1.258, 2.181, -5.905], [-5.036, 4.359, -5.908], [-6.293, 2.181, -5.906], [-2.518, 4.36, -5.906], [-3.776, 2.181, -4.364], [-5.036, -0.001, -4.366], [-6.296, 2.181, -4.364], [-1.261, 2.18, -4.364], [-2.518, 4.36, -4.364], [-7.552, 4.359, -4.367], [-3.777, 0.727, -3.853], [-5.035, 2.906, -3.853], [-1.258, 0.725, -3.853], [-2.518, 2.907, -3.85], [-6.294, 0.727, -3.852], [-7.555, 2.906, -3.852], [-3.777, 0.727, -2.313], [-5.036, 2.907, -2.313], [-1.259, 0.727, -2.313], [-2.518, 2.907, -2.313], [-6.294, 0.727, -2.313], [-7.553, 2.907, -2.313], [-2.518, 1.454, -1.799], [-3.777, 3.634, -1.799], [0.0, 1.454, -1.799], [-1.259, 3.634, -1.799], [-5.036, 1.454, -1.799], [-6.294, 3.634, -1.799], [-2.518, 1.454, -0.257], [-3.777, 3.634, -0.257], [0.0, 1.454, -0.257], [-1.259, 3.634, -0.257], [-5.036, 1.454, -0.257], [-6.294, 3.634, -0.257], [-1.259, 2.18, 0.257], [-2.518, 4.361, 0.257], [-6.294, 2.18, 0.257], [0.0, 4.361, 0.257], [-3.777, 2.18, 0.257], [-5.036, 4.361, 0.257], [-1.259, 2.18, 1.799], [-2.518, 4.361, 1.799], [-6.294, 2.18, 1.799], [0.0, 4.361, 1.799], [-3.777, 2.18, 1.799], [-5.036, 4.361, 1.799], [0.0, 2.907, 2.313], [-1.259, 0.727, 2.313], [-5.036, 2.907, 2.313], [-6.294, 0.727, 2.313], [-2.518, 2.907, 2.313], [-3.777, 0.727, 2.313], [0.001, 2.908, 3.851], [-1.26, 0.725, 3.853], [-5.032, 2.908, 3.851], [-6.297, 0.725, 3.852], [-2.518, 2.908, 3.851], [-3.778, 0.726, 3.852], [-1.258, 3.632, 4.362], [-6.292, 3.632, 4.362], [-5.037, 1.455, 4.363], [-2.519, 1.455, 4.363], [-7.555, 1.455, 4.366], [-3.775, 3.634, 4.364], [-1.261, 3.633, 5.903], [-6.297, 3.632, 5.904], [-2.52, 1.454, 5.905], [-7.557, 1.453, 5.908], [-3.777, 3.636, 5.904], [-5.04, 1.453, 5.906], [-0.002, 4.359, 6.42], [-2.518, 4.361, 6.42], [-1.262, 2.181, 6.42], [-6.298, 2.181, 6.422], [-3.78, 2.182, 6.42], [-5.038, 4.359, 6.419], [-0.002, 4.359, 7.959], [-2.52, 4.356, 7.959], [-1.262, 2.177, 7.958], [-6.298, 2.175, 7.958], [-3.78, 2.177, 7.96], [-5.038, 4.357, 7.959], [-2.52, 2.902, 8.477], [-6.296, 0.724, 8.479], [-5.04, 2.902, 8.478], [-1.262, 0.723, 8.477], [-7.556, 2.904, 8.476], [-3.778, 0.725, 8.48], [-2.526, 2.901, 10.005], [-5.04, 2.906, 10.01], [-0.005, 2.903, 10.008], [-6.296, 0.72, 10.007], [-1.265, 0.724, 10.005], [-3.781, 0.718, 10.01], [-5.046, 1.444, 10.546], [-6.293, 3.624, 10.55], [-3.776, 3.636, 10.543], [-2.515, 1.446, 10.534], [-1.278, 3.626, 10.536], [-0.003, 1.455, 10.542], [-5.065, 1.435, 11.91], [-6.272, 3.624, 11.911], [-2.506, 1.448, 11.895], [-3.78, 3.648, 11.904], [-1.281, 3.615, 11.9], [0.003, 1.47, 11.905], [-3.784, 2.174, 13.068], [-0.007, 4.356, 13.067], [-2.525, 4.36, 14.947], [-6.302, 2.18, 14.947], [-5.042, 4.359, 15.673], [-1.266, 2.178, 15.673], [-3.784, 2.179, 15.868], [-0.008, 4.36, 15.868], [-6.301, 2.176, 17.434], [-2.524, 4.357, 17.434], [-1.267, 2.176, 18.342], [-5.043, 4.356, 18.342], [-0.007, 4.358, 19.209], [-3.784, 2.178, 19.209], [-6.301, 2.18, 20.084], [-2.524, 4.36, 20.084], [-5.041, 4.358, 20.977], [-1.265, 2.178, 20.977], [-0.006, 4.359, 21.878], [-3.783, 2.178, 21.878], [-6.301, 2.177, 22.749], [-2.524, 4.358, 22.749], [-5.042, 4.355, 23.615], [-1.265, 2.175, 23.615], [-3.784, 2.173, 24.527], [-7.56, 4.354, 24.527]]}, "structure_relaxed_in_r2scan": {"lattice_angstrom": [[0.0, 4.361, 0.0], [-7.553, 0.0, 0.0], [-0.039, -1.47, 42.006]], "species": ["Cu", "Cu", "Ga", "Ga", "Cu", "Cu", "Sc", "Sc", "O", "O", "O", "O", "O", "O", "C", "C", "C", "C", "C", "C", "C", "C", "C", "C", "C", "C", "C", "C", "C", "C", "C", "C", "C", "C", "C", "C", "C", "C", "C", "C", "C", "C", "C", "C", "C", "C", "C", "C", "C", "C", "C", "C", "C", "C", "C", "C", "C", "C", "C", "C", "C", "C", "C", "C", "C", "C", "C", "C", "C", "C", "C", "C", "C", "C", "C", "C", "C", "C", "C", "C", "C", "C", "C", "C", "C", "C", "C", "C", "C", "C", "C", "C", "C", "C", "C", "C", "C", "C", "C", "C", "C", "C", "C", "C", "C", "C", "C", "C", "C", "C", "C", "C", "C", "C", "C", "C", "C", "C", "C", "C", "C", "C", "C", "C", "C", "C", "C", "C", "C", "C", "C", "C", "C", "C", "C", "C", "C", "C", "C", "C", "C", "C", "C", "C", "C", "C", "O", "O", "O", "O", "O", "O", "Sc", "Sc", "Cu", "Cu", "Ga", "Ga", "Cu", "Cu", "Sc", "Sc", "Cu", "Cu", "Ga", "Ga", "Cu", "Cu", "Sc", "Sc", "Cu", "Cu", "Ga", "Ga", "Cu", "Cu", "Sc", "Sc"], "cartesian_positions_angstrom": [[-6.289, 3.646, -15.92], [-2.512, 1.465, -15.92], [-1.255, 3.646, -15.779], [-5.031, 1.465, -15.779], [-3.772, 3.644, -14.972], [-7.549, 1.464, -14.972], [-2.52, 1.462, -13.086], [-6.297, 3.642, -13.087], [-0.031, 0.016, -11.914], [-2.517, 4.339, -11.916], [-1.233, 2.198, -11.915], [-5.011, 0.018, -11.914], [-3.807, 2.196, -11.913], [-6.295, 2.157, -11.917], [-0.008, 0.012, -10.562], [-2.519, 4.359, -10.562], [-5.028, 0.011, -10.561], [-1.252, 2.192, -10.562], [-3.785, 2.194, -10.56], [-6.297, 2.175, -10.564], [-6.296, 0.727, -10.014], [-3.778, 0.726, -10.015], [-5.038, 2.906, -10.016], [-1.258, 0.726, -10.016], [-7.555, 2.905, -10.016], [-2.518, 2.911, -10.017], [-5.031, 2.906, -8.485], [-6.298, 0.725, -8.484], [-3.775, 0.736, -8.484], [-1.258, 0.726, -8.484], [-7.552, 2.91, -8.486], [-2.52, 2.912, -8.486], [-7.554, 1.455, -7.966], [-2.514, 1.458, -7.968], [-1.259, 3.631, -7.967], [-6.291, 3.631, -7.968], [-3.777, 3.64, -7.968], [-5.04, 1.451, -7.966], [-2.514, 1.456, -6.427], [-7.55, 1.456, -6.427], [-1.254, 3.639, -6.427], [-6.29, 3.636, -6.428], [-5.031, 1.46, -6.426], [-3.774, 3.638, -6.428], [-3.771, 2.185, -5.911], [0.005, 0.002, -5.911], [-1.255, 2.184, -5.914], [-5.032, 4.366, -5.914], [-6.291, 2.183, -5.912], [-2.515, 4.363, -5.912], [-3.776, 2.183, -4.369], [-5.031, 0.003, -4.372], [-6.291, 2.183, -4.37], [-1.257, 2.185, -4.372], [-2.513, 4.363, -4.37], [-7.551, 4.364, -4.369], [-3.772, 0.729, -3.854], [-5.033, 2.911, -3.854], [-1.256, 0.732, -3.854], [-2.516, 2.91, -3.855], [-6.29, 0.729, -3.855], [-7.55, 2.909, -3.855], [-3.777, 0.727, -2.313], [-5.036, 2.907, -2.313], [-1.259, 0.727, -2.313], [-2.518, 2.907, -2.313], [-6.294, 0.727, -2.313], [-7.553, 2.907, -2.313], [-2.518, 1.454, -1.799], [-3.777, 3.634, -1.799], [0.0, 1.454, -1.799], [-1.259, 3.634, -1.799], [-5.036, 1.454, -1.799], [-6.294, 3.634, -1.799], [-2.518, 1.454, -0.257], [-3.777, 3.634, -0.257], [0.0, 1.454, -0.257], [-1.259, 3.634, -0.257], [-5.036, 1.454, -0.257], [-6.294, 3.634, -0.257], [-1.259, 2.18, 0.257], [-2.518, 4.361, 0.257], [-6.294, 2.18, 0.257], [0.0, 4.361, 0.257], [-3.777, 2.18, 0.257], [-5.036, 4.361, 0.257], [-1.259, 2.18, 1.799], [-2.518, 4.361, 1.799], [-6.294, 2.18, 1.799], [0.0, 4.361, 1.799], [-3.777, 2.18, 1.799], [-5.036, 4.361, 1.799], [0.0, 2.907, 2.313], [-1.259, 0.727, 2.313], [-5.036, 2.907, 2.313], [-6.294, 0.727, 2.313], [-2.518, 2.907, 2.313], [-3.777, 0.727, 2.313], [-0.001, 2.903, 3.854], [-1.26, 0.721, 3.854], [-5.035, 2.903, 3.854], [-6.298, 0.722, 3.854], [-2.516, 2.903, 3.854], [-3.778, 0.721, 3.855], [-1.258, 3.63, 4.371], [-6.294, 3.629, 4.369], [-5.038, 1.449, 4.368], [-2.519, 1.449, 4.368], [-7.556, 1.45, 4.37], [-3.776, 3.628, 4.37], [-1.258, 3.632, 5.912], [-6.295, 3.627, 5.912], [-2.519, 1.444, 5.91], [-7.558, 1.45, 5.913], [-3.779, 3.627, 5.913], [-5.036, 1.448, 5.91], [0.001, 4.357, 6.427], [-2.519, 4.352, 6.427], [-1.264, 2.177, 6.423], [-6.296, 2.173, 6.426], [-3.776, 2.172, 6.426], [-5.036, 4.356, 6.426], [0.0, 4.358, 7.968], [-2.516, 4.363, 7.968], [-1.261, 2.182, 7.963], [-6.293, 2.177, 7.967], [-3.78, 2.182, 7.967], [-5.035, 4.36, 7.966], [-2.52, 2.905, 8.484], [-6.294, 0.722, 8.485], [-5.037, 2.906, 8.488], [-1.256, 0.728, 8.484], [-7.553, 2.903, 8.483], [-3.777, 0.727, 8.483], [-2.521, 2.91, 10.015], [-5.037, 2.909, 10.019], [0.002, 2.907, 10.014], [-6.293, 0.729, 10.015], [-1.256, 0.727, 10.014], [-3.776, 0.727, 10.014], [-5.043, 1.443, 10.564], [-6.288, 3.624, 10.564], [-3.778, 3.641, 10.563], [-2.507, 1.441, 10.558], [-1.268, 3.622, 10.559], [0.002, 1.459, 10.563], [-5.062, 1.439, 11.916], [-6.262, 3.618, 11.917], [-2.491, 1.44, 11.911], [-3.781, 3.66, 11.916], [-1.28, 3.618, 11.912], [0.002, 1.479, 11.917], [-3.775, 2.174, 13.087], [0.003, 4.354, 13.087], [-2.52, 4.356, 14.967], [-6.296, 2.176, 14.967], [-5.035, 4.357, 15.774], [-1.259, 2.177, 15.774], [-3.778, 2.177, 15.918], [-0.001, 4.357, 15.919], [-6.31, 2.176, 17.44], [-2.534, 4.357, 17.44], [-1.274, 2.176, 18.369], [-5.051, 4.357, 18.369], [-0.009, 4.357, 19.249], [-3.786, 2.177, 19.249], [-6.308, 2.177, 20.123], [-2.532, 4.358, 20.123], [-5.05, 4.357, 21.0], [-1.273, 2.177, 21.0], [-0.015, 4.357, 21.876], [-3.791, 2.177, 21.876], [-6.315, 2.176, 22.75], [-2.538, 4.357, 22.75], [-5.052, 4.356, 23.631], [-1.275, 2.176, 23.631], [-3.793, 2.176, 24.56], [-7.57, 4.356, 24.56]]}}], "notes_on_the_results": {"notes": ["the search could add or remove atoms at the chemical potentials given, as if from a reservoir, and the interface energy includes what that gained; had the two crystals been their only source, with pure elements left over, the same cells would give −4.68 J/m², or less if those elements reacted in turn"]}, "run_times": ["structure search with the learned potential PET-MAD (178 atoms): 1,074 s on 16 vCPUs (AMD EPYC).", "r²SCAN relaxation in our DFT code (178 atoms): 214 s on 16 vCPUs (AMD EPYC).", "r²SCAN single point in our DFT code (178 atoms): 440 s on 16 vCPUs (AMD EPYC)."]}